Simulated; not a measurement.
{"formula": "Mg2HfCo9", "space_group": "R-3m", "property": "plasma frequency and Fermi velocity", "method": {"name": "r²SCAN", "program": "The DFT code and BoltzTraP2 26.3.1", "known_error": "In our tests on 28 metals, its plasma frequencies missed the measured ones by 13% in the median and were mostly too high, most of all in the magnets Fe and FeSn, at 1.7 and 2.6 times the measured."}, "notes": ["BoltzTraP2 interpolated the bands from 2480 irreducible k-points. The sums over the Fermi surface are at 300 K, without spin–orbit coupling. The plasma frequency is Drude's, unscreened. All electrons are taken to have one mean free path λ, which isn't calculated. Correlations that make electrons heavier are left out.", "These are the figures of the magnetic order that is given, and can change much with that order.", "The remaining notes are on the crystal's structure and ground state.", "r²SCAN puts the magnetic metals Cr, Fe and Co too low in energy beside many of their compounds, so one that has been made can seem unstable, most of all where that element is among its competing phases.", "r²SCAN can give a metal moments that are too large, or that the real one lacks, and can choose the wrong order."], "structure": {"cell": {"a": 4.79, "c": 23.43}, "sites": [["Mg", "6c", 0, 0, 0.1442], ["Hf", "3a", 0, 0, 0], ["Co", "3b", 0, 0, 0.5], ["Co", "6c", 0, 0, 0.3339], ["Co", "18h", 0.1651, 0.8349, 0.2498]], "relaxed_in": "r²SCAN", "starting_structure": "a calculated one from the Alexandria database"}, "values": {"plasma_frequency_eV": 4.05, "rms_fermi_velocity_1e5_m_per_s": 2.97, "resistivity_times_mean_free_path_1e-16_ohm_m2": 11.5, "lowest_plasma_frequency_eV": 3.88, "highest_plasma_frequency_eV": 4.13, "resistivity_times_mean_free_path_along_best_axis_1e-16_ohm_m2": 10.9, "resistivity_times_mean_free_path_along_worst_axis_1e-16_ohm_m2": 13.1, "spin_polarisation_of_current_percent": 49}, "ground_state": {"method": "r²SCAN", "program": "dft", "energy_above_hull_meV_per_atom": 52, "magnetic_order": "ferromagnetic"}, "notes_on_the_results": {"notes": ["The plasma frequency is 4.13 eV in the ab plane and 3.88 along c, with a root mean square of 4.05.", "The resistivity times λ is 10.9 × 10⁻¹⁶ Ω m² in the ab plane and 13.1 along c, with a harmonic mean of 11.5.", "The mean plasma frequency is 3.50 eV for the majority spin and 2.04 eV for the minority spin, which add in squares. In these sums the two spins have 0.20 and 0.73 states per eV and atom, with root-mean-square velocities of 5.57 and 1.68 × 10⁵ m/s. With one relaxation time, the current's spin polarisation is 49%, in favour of the majority spin."]}, "run_times": {"this_property": ["r²SCAN single point with band energies, 18 runs (12 atoms, 784 k-points, spin-polarised): from 24 s (bands at 144 k-points) to 1.9 min (bands at 343 k-points) on 16 vCPUs, summing to 19 min.", "BoltzTraP2, band interpolation and Boltzmann transport, 5 runs (12 atoms, 20 bands): from 15 s (58 irreducible k-points) to 48 s (2,480 irreducible k-points) on 4 vCPUs (Intel Xeon), summing to 2.1 min.", "Together these used 5.3 vCPU-hours."]}}